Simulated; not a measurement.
{"formula": "MnRhVO6", "space_group": "P-31c", "property": "altermagnetism and spin splitting", "method": {"name": "r²SCAN+U (U = 1.7 eV on Mn and 1 eV on V)", "program": "dft", "known_error": "Its classing of a given order agreed with a second analysis for all 137 antiferromagnets in our tests, so it is as sure as the calculated order and structure."}, "notes": ["These values belong to the calculated collinear order, which may well not be the real one, and another order would have others.", "The remaining notes are on the crystal's structure and ground state.", "In our tests on oxides, the gap in r²SCAN with a U missed measured ones by 0.5 eV on average, and was about as often too wide as too narrow.", "r²SCAN+U can choose the wrong magnetic order, or give one to a crystal that really has none."], "structure": {"cell": {"a": 4.768, "c": 8.678}, "sites": [["Mn", "2b", 0, 0, 0], ["Rh", "2c", "1/3", "2/3", 0.25], ["V", "2d", "2/3", "1/3", 0.25], ["O", "12i", 0.0207, 0.3384, 0.6242]], "relaxed_in": "r²SCAN+U (U = 1.7 eV on Mn and 1 eV on V)", "starting_structure": "a calculated one from the Alexandria database"}, "values": {"is_altermagnet": false, "largest_spin_moment_within_a_sphere_μB": 2.6, "best_other_order_less_best_altermagnet_meV_per_magnetic_atom": -3.7}, "ground_state": {"method": "r²SCAN+U", "program": "dft", "energy_above_hull_meV_per_atom": 86, "magnetic_order": "antiferromagnetic"}, "notes_on_the_results": {"notes": ["In the calculated order, spins are opposed in all of the Mn–Mn pairs at 4.34 Å and in 2/3 at 4.77 Å. The real crystal's pattern can be another.", "It isn't an altermagnet, since a translation takes one spin's atoms to the other's, which makes the two spins' bands the same at every k-point. Of the orders that were searched, the best altermagnet lies 3.7 meV per Mn higher. That compares the best order of each sort on the structure and k-points of the search's rougher runs, and so leaves out what each gains by relaxing."]}}